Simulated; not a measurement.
{"film": "amorphous Ta₃N₅", "guest": "Mg", "method": "Plane-wave PAW DFT in our DFT code, at Γ, in fixed periodic cells with one added atom of the guest. Many starts were proposed by a learned potential, and r²SCAN found every structure here, with a cutoff of 330 eV, coarse grids and a held total spin. Energies are single points at those structures, with a free spin and the program's search for lower electronic states, in r²SCAN, r²SCAN+rVV10 and PBEsol at 570 eV, and in HSE06 and DD-PBE0 at 510 eV. (The cutoffs are smooth, and the program's warnings quote their upper ends, 10% higher.) Another method may prefer another site, spin or path than r²SCAN's. DD-PBE0 is PBE0 with 1/ε∞ of exact exchange, here 0.11. A full shell with a wide gap was tested for a magnetic state only in r²SCAN. There is no spin–orbit coupling, and no thermal or zero-point term. A cell's highest filled and lowest empty Kohn–Sham levels are given where they lie at the guest, shifted for its images, which can put them outside the gap.", "cells": "The film is modelled by 5 periodic cells, with no surface, which were chosen from 8 for a low energy and a wide gap. They were quenched from the melt, with springs to keep hot anions from pairing: 3 by the learned potential NEP89, under 1 GPa, at a median of about 40 K/ps and 2 by the learned potential PET-MAD-S 1.6 at a median of about 300 K/ps. The learned potential PET-MAD-S 1.6 then annealed each briefly and kept whichever of 230 or more local disturbances lowered it, and r²SCAN+rVV10 relaxed it to zero stress. This record uses 2 of them.", "check_against_measurements": "We found no measured energy of solution or charge level to check these against. Ten ions' bonds in silica, two silicate glasses and As₂Se₃ were a mean of 3.7% from those in X-ray absorption, and mostly too long, which missed our mark of 3%. The measured ions have compensating charges nearby, which these lack, and six are in a glass of another composition.", "known_errors": "Cells scatter by a median 0.14 eV, and in 10 trials another seed's first search moved the stablest energy by a mean of 0.15 eV (each about 6% of a typical one), and at worst by 0.65 eV. In cells four times as large, 9 energies at charge +1 moved by a mean of 0.02 eV (about 1%), 16 at +2 by 0.10 eV (2%), and 10 at higher charges by 0.25 eV (5%), and at worst by 0.53 eV. About a tenth of charged sites have a potential that is centred away from the guest, and can be further off. VASP's r²SCAN, at the same structures, differed from 21 energies of solution by a mean of 0.04 eV (1.5%). A search twice as hard found a site over 0.1 eV lower for 16 of 81 charges, and ended that much higher for 3. Real films have rarer and deeper sites, and other defects, than a few small cells do, and their density may differ.", "film_alone": {"atoms_in_a_cell": {"N": 70, "Ta": 42}, "density_g_per_cm3": 10.28, "r²SCAN_permittivity_at_Γ_as_a_median_of_three_cells": {"static": 42.15, "optical": 8.98}, "gap_at_Γ_eV": {"r²SCAN": 1.71, "r²SCAN+rVV10": 1.7, "PBEsol": 1.41, "HSE06": 2.33, "DD-PBE0": 2.14}}, "definitions": "An energy of solution is that of moving one atom from its own crystal (hcp Mg, relaxed in each semilocal method on a dense mesh), or from the vacuum, to the lowest site found in a cell. Any electrons go to or from the middle of that method's gap. A real contact sets another Fermi level, and each eV higher adds the charge × 1 eV, so a negative energy needn't mean that the metal dissolves. A charge is the whole cell's, and needn't be the guest's oxidation state. Its images are corrected by Kumagai and Oba's scheme. Charges from 0 to +2 were tried. A learned potential relaxed over 100 starts in a cell, in its voids and its bonds, and at each charge r²SCAN relaxed the lowest few and some others. In cell 2 r²SCAN also started from low sites found there for Co. The guest replaces no atom, so a slow reaction with the film could end lower. A charge has values only if r²SCAN leaves no loose electron, hole or spin in the film in at least half of the cells, though the film's own bonds may take up or give a pair of electrons. A level under 0 or over the gap lies in a band. Two of the film's atoms count as bonded up to 0.33 Å over their covalent radii's sum, unless both are Si, Ge, B or P and they share two or more N, O or C neighbours. A bond is listed as broken or made only if their distance also changes by over 0.5 Å, and a metal's contacts with metals, Si or Ge aren't listed.", "stablest_charge_at_mid-gap": {"r²SCAN": "+2", "r²SCAN+rVV10": "+2", "PBEsol": "+2", "HSE06": "+2", "DD-PBE0": "+2"}, "its_mean_energy_of_solution_eV": {"from_its_crystal": {"r²SCAN": -3.69, "r²SCAN+rVV10": -3.87, "PBEsol": -3.62}, "from_the_free_atom": {"r²SCAN": -5.4, "r²SCAN+rVV10": -5.69, "PBEsol": -5.34, "HSE06": -5.35, "DD-PBE0": -5.08}}, "methods_agree_on": {"the_sign_from_its_crystal": true, "the_sign_from_the_free_atom": true}, "by_charge": {"+2": {"mean_from_its_crystal_eV": {"r²SCAN": -3.69, "r²SCAN+rVV10": -3.87, "PBEsol": -3.62}, "mean_from_the_free_atom_eV": {"r²SCAN": -5.4, "r²SCAN+rVV10": -5.69, "PBEsol": -5.34, "HSE06": -5.35, "DD-PBE0": -5.08}, "r²SCAN_lowest_sites": {"cell 1": {"from_its_crystal_eV": -3.69, "charge_correction_in_that_eV": 0.25, "film's_bonds_changed": "none", "neighbours_Å": "N 2.12, N 2.20, N 2.23, N 2.30", "guest's_Bader_charge_e": 1.74, "cell's_moment_μB": 0, "atoms_within_3.6_Å_of_the_guest_xyz": "N 1.68 -0.09 -1.29; N -1.59 0.99 -1.15; N -0.39 -1.77 1.30; N 1.09 1.94 0.58; N -2.36 0.26 1.57; Ta -3.06 0.07 -0.24; N -2.49 -1.61 -1.00; Ta 2.47 1.86 -0.97; Ta -1.40 -1.15 2.91; N 2.25 -0.01 2.59; Ta -1.19 2.33 -2.38; Ta 2.76 -1.79 -1.31"}, "cell 2": {"from_its_crystal_eV": -3.69, "charge_correction_in_that_eV": 0.14, "film's_bonds_changed": {"broken": {"Ta–N": 1}, "made": {"Ta–N": 4}}, "neighbours_Å": "N 2.06, N 2.11, N 2.15, N 2.19, N 2.21", "guest's_Bader_charge_e": 1.73, "cell's_moment_μB": 0, "atoms_within_3.6_Å_of_the_guest_xyz": "N -1.68 -0.47 -1.10; N 1.70 0.35 1.19; N -0.95 -1.36 1.37; N -0.96 1.38 1.39; N 0.70 1.73 -1.18; Ta 1.03 2.36 1.10; Ta -1.72 -2.44 -0.10; Ta -2.20 0.23 2.36; Ta 0.24 1.56 -3.01; N 1.55 -1.93 2.35; N -0.27 -3.09 -1.41"}}}}, "charges_with_no_value": {"0": "In r²SCAN an electron lies in the film, away from the guest, in most or all of the cells.", "+1": "In r²SCAN an electron lies in the film, away from the guest, in most or all of the cells."}, "notes_on_the_results": {"doubts": ["At charge +2 in cell 2, a site that was lower only by the film's own settling was passed over."]}, "run_times": ["the guest's starting places, by geometry alone, 2 runs: 7 s each on 4 vCPUs (Intel Xeon).", "relaxations with a learned potential, and not DFT, 12 runs (113 atoms): 6 to 24 s each on one shared H100.", "relaxations at each charge, in r²SCAN at the searches' cutoff, in our DFT code, 2 runs (113 atoms): 845 to 1,173 s each on 8 vCPUs (AMD EPYC).", "single points in r²SCAN, then r²SCAN+rVV10, then PBEsol, with the search for lower states, in our DFT code, 4 runs (112 to 113 atoms): 168 to 281 s each on 8 vCPUs (AMD EPYC, AMD EPYC 9755).", "single points in HSE06, then DD-PBE0, with the search for lower states, in our DFT code, 2 runs (112 atoms): 21 to 22 s each on one H200.", "relaxations of the film with the guest taken out, in r²SCAN at the searches' cutoff, in our DFT code, 3 runs (112 atoms): 111 to 147 s each on 4 vCPUs (AMD EPYC 9755, Intel Xeon).", "single points in HSE06, then DD-PBE0, with the search for lower states, in our DFT code, 2 runs (113 atoms): 19 to 20 s each on one H100.", "relaxations at each charge, in r²SCAN at the searches' cutoff, in our DFT code, 2 runs (113 atoms): 3 to 103 s each on 4 vCPUs (AMD EPYC, AMD EPYC 9755).", "single points in r²SCAN, with the search for lower states, in our DFT code, 2 runs (112 atoms): 101 to 174 s each on 8 vCPUs (AMD EPYC, AMD EPYC 9755).", "the free atom in r²SCAN, in our DFT code (1 atoms): 39 s on 8 vCPUs (AMD EPYC).", "the free atom in r²SCAN+rVV10, in our DFT code (1 atoms): 51 s on 8 vCPUs (AMD EPYC).", "the free atom in PBEsol, in our DFT code (1 atoms): 7 s on 8 vCPUs (AMD EPYC).", "the free atom in HSE06, in our DFT code (1 atoms): 27 s on 8 vCPUs (AMD EPYC).", "the free atom in DD-PBE0, in our DFT code (1 atoms): 71 s on 8 vCPUs (Intel Xeon).", "the guest's own crystal, relaxed in r²SCAN, in our DFT code (2 atoms): 18 s on 8 vCPUs (AMD EPYC).", "the guest's own crystal, relaxed in r²SCAN+rVV10, in our DFT code (2 atoms): 13 s on 8 vCPUs (AMD EPYC).", "the guest's own crystal, relaxed in PBEsol, in our DFT code (2 atoms): 9 s on 8 vCPUs (AMD EPYC)."]}